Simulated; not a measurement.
{"formula": "SrHfSiO5", "space_group": "C2/c", "property": "lattice thermal conductivity", "of": {"temperature_K": 300}, "method": {"name": "harmonic phonons by finite displacements in r²SCAN", "program": "Our DFT code for the forces and phonopy 4.13 for the interpolation, with our own scripts for the force constants and sums", "known_error": "In our tests of r²SCAN, 11 of 136 crystals with a measured structure had an imaginary mode, and in 7 crystals whose lowest mode was at 20i to 73i cm⁻¹, VASP's lay within 9 cm⁻¹ of it."}, "notes": ["Wavevectors q are in the reciprocal axes of the conventional cell.", "The values leave out spin–orbit coupling.", "The remaining notes are on the crystal's structure and ground state.", "The gap in r²SCAN is typically 20 to 30% too narrow, by our tests."], "caution": "Some of these results are doubtful; see the notes after them.", "structure": {"cell": {"a": 6.871, "b": 9.138, "c": 7.437, "beta": 113.7}, "sites": [["Sr", "4e", 0, 0.334, 0.25], ["Hf", "4a", 0, 0, 0], ["Si", "4e", 0, 0.6833, 0.25], ["O", "4e", 0, 0.0766, 0.25], ["O", "8f", 0.0956, 0.2129, 0.6234], ["O", "8f", 0.1809, 0.4265, 0.9016]], "relaxed_in": "r²SCAN", "starting_structure": "a calculated one from the Alexandria database"}, "values": {"conductivity_W_per_m_K": null}, "ground_state": {"method": "r²SCAN", "program": "our DFT code", "energy_above_hull_meV_per_atom": 8, "magnetic_order": "none"}, "notes_on_the_results": {"notes": ["No conductivity was calculated, since the Boltzmann equation needs every phonon to be real.", "There are imaginary modes at 1 of the 7 wavevectors that were calculated. The lowest calculated mode is 21i cm⁻¹ at q = (2/5, 0, −3/5). It has 72% of its kinetic energy on Sr, 13% on Hf and 13% on O. Sr moves furthest. So the crystal would probably distort at 0 K, unless zero-point motion prevents it. Heat can make such a structure stable, which harmonic phonons can't show."]}, "run_times": {"this_property": ["Our DFT code, r²SCAN single point, 32 runs (16 atoms): from 16 s (4×4×4 k-mesh) to 34 s (75 k-points) on 4 vCPUs (AMD EPYC), summing to 11 min.", "Our DFT code, r²SCAN single point, 104 runs: from 11 s (32 atoms, 32 k-points) to 68 s (80 atoms, 15 k-points) on 16 vCPUs, summing to 35 min.", "Our DFT code, r²SCAN DFPT permittivity and Born charges with their ground state (16 atoms, 45 k-points, further k-points of its own for the field's response): 15 s on 16 vCPUs (AMD EPYC).", "phonopy, phonon spectrum and thermal properties from given force constants (16 atoms): 5 s on 4 vCPUs (AMD EPYC).", "phonopy, phonon density of states from given force constants (16 atoms): 3 s on 4 vCPUs (AMD EPYC).", "Together these used 10 vCPU-hours."]}}